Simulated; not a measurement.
{"material": "amorphous Ge₀.₆Si₀.₄O₂ on GaN", "family": "amorphous insulators on GaN and silicon carbide", "design": {"channel": "GaN", "host": "Ge", "guest": "Si", "share": 0.4, "nitrogen": 0}, "what": "one periodic stack of amorphous Ge₀.₆Si₀.₄O₂ and GaN(0001), with two interfaces", "formula": "Ga120Ge24H18N120O89Si16", "method": "Quenched from the melt with the learned potential PET-MAD, and partly relaxed in r²SCAN with the channel's inner planes held. The barriers use this stack's line-up, HSE06 edges for the channel, and dielectric-dependent PBE0 edges for the vibrating glass. The channel is two mirrored halves, whose backs are capped with hydrogen and face each other across a gap.", "check_against_measurements": {"summary": "Barriers for holes were compared with 18 photoemission values from three groups, mostly of simple oxides on GaN. A change of insulator within one group's values was 0.63 eV off, against 1.03 eV for predicting no change, but among the metal oxides alone it was hardly better than predicting no change. Barriers for electrons failed the same check (1.6 eV off, no better than no change), and oxynitrides, the interface's own dipole and the other properties are unchecked.", "properties": {"barrier for holes": {"bar": "missed, with an error in a change of 0.63 eV, where 0.5 was allowed and predicting no change gives 1.03", "least_change_taken_as_resolved": "0.65 eV"}}, "failed": {"barrier for electrons": "an error in a change of 1.63 eV, against a bar of 0.50 and 1.60 for predicting no change"}}, "known_limit": "Against 12 measured cases on GaN and SiC, ten of this method's conduction edges were within about 0.8 eV, as often high as low. MgO's was about 3 eV too low, and that of an oxide of Al and Ti 1.5 eV too high. So a change in the barrier for electrons between insulators was no better than predicting none.", "caveats": ["By our own rule, a cell is partly crystallised if its cations' strongest Bragg peak is over half a perfect crystal's. Glassy ones have 0.15 to 0.4 of it, and some lie between.", "The hybrid's gaps of these glasses can miss those of real films by about 2 eV either way. Silica's is 9.9 eV against a measured 8.9 (Afanas'ev and Stesmans, 2000), and MgO's barriers on GaN are 2.3 eV for holes and 0.1 for electrons, against a measured 1.2 and 2.8 (Supardan and colleagues, 2019)."], "quench_ps": 13.8, "partly_crystallised": false, "strongest_bragg_peak_of_the_cations": 0.171, "barriers_ev": {"electrons": 0.645, "holes": 4.003}, "r2scan_gap_at_one_k_point_ev": 0.842, "largest_force_left_ev_angstrom": 0.31, "structure_from_learned_potential": {"lattice_angstrom": [[9.567, 5.524, 0.0], [-9.567, 5.524, 0.0], [0.0, 0.0, 48.411]], "sites_fractional": [["Ga", 0.0091, 0.5111, 0.5803], ["Ga", 0.172, 0.8381, 0.5805], ["Ga", 0.0146, 0.0056, 0.5818], ["Ga", 0.1614, 0.333, 0.581], ["Ga", 0.3404, 0.6741, 0.5836], ["Ga", 0.3408, 0.1738, 0.5758], ["Ga", 0.4993, 0.5032, 0.5775], ["Ga", 0.6694, 0.8309, 0.5805], ["Ga", 0.5061, 0.004, 0.5789], ["Ga", 0.67, 0.3389, 0.5794], ["Ga", 0.8406, 0.6711, 0.5782], ["Ga", 0.84, 0.1711, 0.5759], ["N", 0.1768, 0.6758, 0.5669], ["N", 0.3404, 0.0053, 0.5655], ["N", 0.1718, 0.1733, 0.566], ["N", 0.3278, 0.5025, 0.5674], ["N", 0.5064, 0.8369, 0.5664], ["N", 0.506, 0.3388, 0.5643], ["N", 0.6715, 0.667, 0.5656], ["N", 0.8414, 0.0021, 0.5688], ["N", 0.6745, 0.1738, 0.5659], ["N", 0.8391, 0.5016, 0.5662], ["N", 0.0073, 0.8403, 0.5655], ["N", 0.0012, 0.3402, 0.5656], ["Ga", 0.1691, 0.6685, 0.5268], ["Ga", 0.3338, 0.9996, 0.5257], ["Ga", 0.1665, 0.1675, 0.526], ["Ga", 0.3313, 0.5007, 0.5269], ["Ga", 0.5, 0.8328, 0.5266], ["Ga", 0.5011, 0.3342, 0.525], ["Ga", 0.6676, 0.6666, 0.5257], ["Ga", 0.8345, 0.9989, 0.5267], ["Ga", 0.6669, 0.1677, 0.5256], ["Ga", 0.8345, 0.4998, 0.5262], ["Ga", 0.0018, 0.8348, 0.526], ["Ga", 0.0011, 0.3354, 0.5256], ["N", 0.0, 0.5, 0.5127], ["N", 0.1667, 0.8333, 0.5127], ["N", 0.0, 0.0, 0.5127], ["N", 0.1667, 0.3333, 0.5127], ["N", 0.3333, 0.6667, 0.5127], ["N", 0.3333, 0.1667, 0.5127], ["N", 0.5, 0.5, 0.5127], ["N", 0.6667, 0.8333, 0.5127], ["N", 0.5, 0.0, 0.5127], ["N", 0.6667, 0.3333, 0.5127], ["N", 0.8333, 0.6667, 0.5127], ["N", 0.8333, 0.1667, 0.5127], ["Ga", 0.0, 0.5, 0.4723], ["Ga", 0.1667, 0.8333, 0.4723], ["Ga", 0.0, 0.0, 0.4723], ["Ga", 0.1667, 0.3333, 0.4723], ["Ga", 0.3333, 0.6667, 0.4723], ["Ga", 0.3333, 0.1667, 0.4723], ["Ga", 0.5, 0.5, 0.4723], ["Ga", 0.6667, 0.8333, 0.4723], ["Ga", 0.5, 0.0, 0.4723], ["Ga", 0.6667, 0.3333, 0.4723], ["Ga", 0.8333, 0.6667, 0.4723], ["Ga", 0.8333, 0.1667, 0.4723], ["N", 0.1667, 0.6667, 0.459], ["N", 0.3333, 1.0, 0.459], ["N", 0.1667, 0.1667, 0.459], ["N", 0.3333, 0.5, 0.459], ["N", 0.5, 0.8333, 0.459], ["N", 0.5, 0.3333, 0.459], ["N", 0.6667, 0.6667, 0.459], ["N", 0.8333, 1.0, 0.459], ["N", 0.6667, 0.1667, 0.459], ["N", 0.8333, 0.5, 0.459], ["N", 0.0, 0.8333, 0.459], ["N", 1.0, 0.3333, 0.459], ["Ga", 0.1667, 0.6667, 0.4186], ["Ga", 0.3333, 1.0, 0.4186], ["Ga", 0.1667, 0.1667, 0.4186], ["Ga", 0.3333, 0.5, 0.4186], ["Ga", 0.5, 0.8333, 0.4186], ["Ga", 0.5, 0.3333, 0.4186], ["Ga", 0.6667, 0.6667, 0.4186], ["Ga", 0.8333, 1.0, 0.4186], ["Ga", 0.6667, 0.1667, 0.4186], ["Ga", 0.8333, 0.5, 0.4186], ["Ga", 0.0, 0.8333, 0.4186], ["Ga", 1.0, 0.3333, 0.4186], ["N", 0.0, 0.5, 0.4054], ["N", 0.1667, 0.8333, 0.4054], ["N", 0.0, 0.0, 0.4054], ["N", 0.1667, 0.3333, 0.4054], ["N", 0.3333, 0.6667, 0.4054], ["N", 0.3333, 0.1667, 0.4054], ["N", 0.5, 0.5, 0.4054], ["N", 0.6667, 0.8333, 0.4054], ["N", 0.5, 0.0, 0.4054], ["N", 0.6667, 0.3333, 0.4054], ["N", 0.8333, 0.6667, 0.4054], ["N", 0.8333, 0.1667, 0.4054], ["Ga", 0.0, 0.5, 0.365], ["Ga", 0.1667, 0.8333, 0.365], ["Ga", 0.0, 0.0, 0.365], ["Ga", 0.1667, 0.3333, 0.365], ["Ga", 0.3333, 0.6667, 0.365], ["Ga", 0.3333, 0.1667, 0.365], ["Ga", 0.5, 0.5, 0.365], ["Ga", 0.6667, 0.8333, 0.365], ["Ga", 0.5, 0.0, 0.365], ["Ga", 0.6667, 0.3333, 0.365], ["Ga", 0.8333, 0.6667, 0.365], ["Ga", 0.8333, 0.1667, 0.365], ["N", 0.1667, 0.6667, 0.3518], ["N", 0.3333, 1.0, 0.3518], ["N", 0.1667, 0.1667, 0.3518], ["N", 0.3333, 0.5, 0.3518], ["N", 0.5, 0.8333, 0.3518], ["N", 0.5, 0.3333, 0.3518], ["N", 0.6667, 0.6667, 0.3518], ["N", 0.8333, 1.0, 0.3518], ["N", 0.6667, 0.1667, 0.3518], ["N", 0.8333, 0.5, 0.3518], ["N", 0.0, 0.8333, 0.3518], ["N", 1.0, 0.3333, 0.3518], ["H", 0.3333, 1.0, 0.3307], ["H", 0.1667, 0.1667, 0.3307], ["H", 0.3333, 0.5, 0.3307], ["H", 0.5, 0.8333, 0.3307], ["H", 0.6667, 0.6667, 0.3307], ["H", 0.6667, 0.1667, 0.3307], ["H", 0.8333, 0.5, 0.3307], ["H", 0.0, 0.8333, 0.3307], ["H", 1.0, 0.3333, 0.3307], ["Ga", 0.0052, 0.5031, 0.0008], ["Ga", 0.1691, 0.8387, 0.0004], ["Ga", 0.0012, 0.9993, 0.9976], ["Ga", 0.1643, 0.3294, 0.0006], ["Ga", 0.339, 0.6725, 0.9985], ["Ga", 0.3337, 0.1652, 0.9996], ["Ga", 0.5001, 0.4988, 0.0062], ["Ga", 0.6671, 0.8333, 0.9984], ["Ga", 0.4972, 0.9953, 0.0016], ["Ga", 0.6663, 0.3337, 0.998], ["Ga", 0.8336, 0.6612, 0.9977], ["Ga", 0.8322, 0.1657, 0.0001], ["N", 0.1735, 0.6737, 0.0133], ["N", 0.335, 0.0033, 0.0147], ["N", 0.1671, 0.1652, 0.0129], ["N", 0.3313, 0.4974, 0.0133], ["N", 0.5034, 0.8296, 0.0142], ["N", 0.5018, 0.3334, 0.0141], ["N", 0.6687, 0.6661, 0.0125], ["N", 0.8327, 0.9978, 0.0128], ["N", 0.6649, 0.1659, 0.0124], ["N", 0.8343, 0.4963, 0.0127], ["N", 0.9935, 0.8302, 0.0127], ["N", 0.0009, 0.3338, 0.0139], ["Ga", 0.1682, 0.6685, 0.0533], ["Ga", 0.3334, 0.0004, 0.054], ["Ga", 0.1665, 0.1658, 0.0531], ["Ga", 0.3316, 0.4997, 0.054], ["Ga", 0.5007, 0.8323, 0.0537], ["Ga", 0.5003, 0.3317, 0.0541], ["Ga", 0.6692, 0.6688, 0.0535], ["Ga", 0.8335, 0.9994, 0.0528], ["Ga", 0.6666, 0.1668, 0.053], ["Ga", 0.8331, 0.4995, 0.0529], ["Ga", 0.9986, 0.8331, 0.0528], ["Ga", 0.9998, 0.3333, 0.0537], ["N", 0.0, 0.5, 0.0669], ["N", 0.1667, 0.8333, 0.0669], ["N", 0.0, 0.0, 0.0669], ["N", 0.1667, 0.3333, 0.0669], ["N", 0.3333, 0.6667, 0.0669], ["N", 0.3333, 0.1667, 0.0669], ["N", 0.5, 0.5, 0.0669], ["N", 0.6667, 0.8333, 0.0669], ["N", 0.5, 0.0, 0.0669], ["N", 0.6667, 0.3333, 0.0669], ["N", 0.8333, 0.6667, 0.0669], ["N", 0.8333, 0.1667, 0.0669], ["Ga", 0.0, 0.5, 0.1073], ["Ga", 0.1667, 0.8333, 0.1073], ["Ga", 0.0, 0.0, 0.1073], ["Ga", 0.1667, 0.3333, 0.1073], ["Ga", 0.3333, 0.6667, 0.1073], ["Ga", 0.3333, 0.1667, 0.1073], ["Ga", 0.5, 0.5, 0.1073], ["Ga", 0.6667, 0.8333, 0.1073], ["Ga", 0.5, 0.0, 0.1073], ["Ga", 0.6667, 0.3333, 0.1073], ["Ga", 0.8333, 0.6667, 0.1073], ["Ga", 0.8333, 0.1667, 0.1073], ["N", 0.1667, 0.6667, 0.1205], ["N", 0.3333, 1.0, 0.1205], ["N", 0.1667, 0.1667, 0.1205], ["N", 0.3333, 0.5, 0.1205], ["N", 0.5, 0.8333, 0.1205], ["N", 0.5, 0.3333, 0.1205], ["N", 0.6667, 0.6667, 0.1205], ["N", 0.8333, 1.0, 0.1205], ["N", 0.6667, 0.1667, 0.1205], ["N", 0.8333, 0.5, 0.1205], ["N", 0.0, 0.8333, 0.1205], ["N", 1.0, 0.3333, 0.1205], ["Ga", 0.1667, 0.6667, 0.1609], ["Ga", 0.3333, 1.0, 0.1609], ["Ga", 0.1667, 0.1667, 0.1609], ["Ga", 0.3333, 0.5, 0.1609], ["Ga", 0.5, 0.8333, 0.1609], ["Ga", 0.5, 0.3333, 0.1609], ["Ga", 0.6667, 0.6667, 0.1609], ["Ga", 0.8333, 1.0, 0.1609], ["Ga", 0.6667, 0.1667, 0.1609], ["Ga", 0.8333, 0.5, 0.1609], ["Ga", 0.0, 0.8333, 0.1609], ["Ga", 1.0, 0.3333, 0.1609], ["N", 0.0, 0.5, 0.1742], ["N", 0.1667, 0.8333, 0.1742], ["N", 0.0, 0.0, 0.1742], ["N", 0.1667, 0.3333, 0.1742], ["N", 0.3333, 0.6667, 0.1742], ["N", 0.3333, 0.1667, 0.1742], ["N", 0.5, 0.5, 0.1742], ["N", 0.6667, 0.8333, 0.1742], ["N", 0.5, 0.0, 0.1742], ["N", 0.6667, 0.3333, 0.1742], ["N", 0.8333, 0.6667, 0.1742], ["N", 0.8333, 0.1667, 0.1742], ["Ga", 0.0, 0.5, 0.2146], ["Ga", 0.1667, 0.8333, 0.2146], ["Ga", 0.0, 0.0, 0.2146], ["Ga", 0.1667, 0.3333, 0.2146], ["Ga", 0.3333, 0.6667, 0.2146], ["Ga", 0.3333, 0.1667, 0.2146], ["Ga", 0.5, 0.5, 0.2146], ["Ga", 0.6667, 0.8333, 0.2146], ["Ga", 0.5, 0.0, 0.2146], ["Ga", 0.6667, 0.3333, 0.2146], ["Ga", 0.8333, 0.6667, 0.2146], ["Ga", 0.8333, 0.1667, 0.2146], ["N", 0.1667, 0.6667, 0.2278], ["N", 0.3333, 1.0, 0.2278], ["N", 0.1667, 0.1667, 0.2278], ["N", 0.3333, 0.5, 0.2278], ["N", 0.5, 0.8333, 0.2278], ["N", 0.5, 0.3333, 0.2278], ["N", 0.6667, 0.6667, 0.2278], ["N", 0.8333, 1.0, 0.2278], ["N", 0.6667, 0.1667, 0.2278], ["N", 0.8333, 0.5, 0.2278], ["N", 0.0, 0.8333, 0.2278], ["N", 1.0, 0.3333, 0.2278], ["H", 0.3333, 1.0, 0.2489], ["H", 0.1667, 0.1667, 0.2489], ["H", 0.3333, 0.5, 0.2489], ["H", 0.5, 0.8333, 0.2489], ["H", 0.6667, 0.6667, 0.2489], ["H", 0.6667, 0.1667, 0.2489], ["H", 0.8333, 0.5, 0.2489], ["H", 0.0, 0.8333, 0.2489], ["H", 1.0, 0.3333, 0.2489], ["O", 0.8115, 0.1212, 0.8665], ["O", 0.017, 0.1275, 0.6631], ["O", 0.2698, 0.2239, 0.8715], ["O", 0.7, 0.6137, 0.7573], ["O", 0.595, 0.9067, 0.6536], ["Ge", 0.5691, 0.1764, 0.8404], ["O", 0.6342, 0.3247, 0.9611], ["O", 0.4869, 0.3805, 0.664], ["O", 0.4915, 0.1781, 0.8708], ["Ge", 0.215, 0.014, 0.6304], ["O", 0.283, 0.0671, 0.6639], ["O", 0.6598, 0.8086, 0.9611], ["O", 0.3959, 0.7045, 0.6198], ["Si", 0.9379, 0.8358, 0.6941], ["O", 0.0855, 0.5252, 0.6148], ["O", 0.3491, 0.6912, 0.7138], ["Ge", 0.026, 0.5012, 0.8959], ["O", 0.788, 0.9029, 0.9074], ["O", 0.3928, 0.9087, 0.6856], ["O", 0.8527, 0.3703, 0.777], ["O", 0.1298, 0.3298, 0.9604], ["O", 0.3283, 0.7998, 0.8574], ["O", 0.7428, 0.5572, 0.9013], ["Ge", 0.8562, 0.5968, 0.9294], ["O", 0.5134, 0.7564, 0.8349], ["Ge", 0.1614, 0.6829, 0.7984], ["O", 0.4521, 0.184, 0.7085], ["Ge", 0.4355, 0.9424, 0.9335], ["O", 0.1685, 0.5068, 0.9129], ["O", 0.8904, 0.0967, 0.7121], ["O", 0.0194, 0.2646, 0.7681], ["O", 0.1727, 0.7896, 0.7151], ["O", 0.623, 0.1943, 0.752], ["Si", 0.4325, 0.843, 0.8314], ["O", 0.9791, 0.7691, 0.9209], ["O", 0.748, 0.4459, 0.732], ["O", 0.03, 0.3587, 0.6614], ["O", 0.5506, 0.0441, 0.6147], ["O", 0.4349, 0.9121, 0.9684], ["Ge", 0.2451, 0.8669, 0.7471], ["O", 0.6674, 0.7888, 0.6168], ["O", 0.5458, 0.9035, 0.9151], ["O", 0.3582, 0.2023, 0.9632], ["O", 0.7338, 0.8007, 0.8005], ["O", 0.9815, 0.1881, 0.9161], ["Si", 0.775, 0.3334, 0.747], ["O", 0.4615, 0.4675, 0.614], ["Ge", 0.1526, 0.0494, 0.8792], ["Ge", 0.5141, 0.3782, 0.7949], ["Ge", 0.0613, 0.5216, 0.6499], ["O", 0.53, 0.5291, 0.8073], ["O", 0.5167, 0.7208, 0.7571], ["Ge", 0.159, 0.7744, 0.8573], ["O", 0.7186, 0.612, 0.6545], ["O", 0.9904, 0.8089, 0.6652], ["Si", 0.0432, 0.1245, 0.6951], ["O", 0.2645, 0.8394, 0.921], ["Ge", 0.6841, 0.7566, 0.7666], ["O", 0.0466, 0.5367, 0.9641], ["Ge", 0.1717, 0.508, 0.9488], ["Ge", 0.6244, 0.6947, 0.827], ["Si", 0.538, 0.7559, 0.6373], ["Ge", 0.8846, 0.6544, 0.6457], ["Si", 0.4717, 0.7988, 0.7342], ["O", 0.9934, 0.0286, 0.8691], ["O", 0.295, 0.0417, 0.755], ["Ge", 0.995, 0.2616, 0.733], ["O", 0.7205, 0.7102, 0.8558], ["Si", 0.8752, 0.2674, 0.8496], ["O", 0.0031, 0.0528, 0.9616], ["Ge", 0.632, 0.8174, 0.9266], ["Si", 0.6382, 0.0598, 0.6417], ["Si", 0.9818, 0.3562, 0.7905], ["Si", 0.2712, 0.7555, 0.6944], ["Ge", 0.4325, 0.0795, 0.6795], ["O", 0.4658, 0.3275, 0.7614], ["O", 0.8502, 0.1782, 0.9627], ["O", 0.154, 0.9099, 0.9676], ["O", 0.6121, 0.557, 0.705], ["O", 0.061, 0.2496, 0.6133], ["O", 0.8949, 0.4637, 0.9198], ["O", 0.9427, 0.2713, 0.819], ["O", 0.6507, 0.3564, 0.6169], ["O", 0.0699, 0.6906, 0.8265], ["O", 0.1809, 0.0406, 0.9143], ["O", 0.5096, 0.6435, 0.6628], ["Ge", 0.8878, 0.0606, 0.8908], ["O", 0.8846, 0.3242, 0.7254], ["O", 0.335, 0.6178, 0.9623], ["O", 0.1325, 0.2702, 0.7132], ["O", 0.5172, 0.458, 0.8664], ["O", 0.9126, 0.5265, 0.66], ["O", 0.5494, 0.6558, 0.9089], ["O", 0.4891, 0.1158, 0.9271], ["O", 0.6108, 0.9081, 0.7167], ["O", 0.059, 0.6601, 0.8823], ["O", 0.5972, 0.1473, 0.6641], ["O", 0.1188, 0.5098, 0.7922], ["Si", 0.7641, 0.9309, 0.7163], ["O", 0.7462, 0.2936, 0.8423], ["Ge", 0.143, 0.8881, 0.9326], ["O", 0.5355, 0.0123, 0.8293], ["Si", 0.9795, 0.2223, 0.6418], ["O", 0.0584, 0.993, 0.7048], ["O", 0.18, 0.94, 0.8573], ["O", 0.9939, 0.3918, 0.8676], ["O", 0.7977, 0.6121, 0.9615], ["O", 0.1949, 0.6515, 0.6697], ["Ge", 0.4977, 0.347, 0.6286], ["Ge", 0.4589, 0.1773, 0.744], ["Ge", 0.4405, 0.297, 0.8835], ["O", 0.119, 0.7511, 0.7699], ["O", 0.3549, 0.1807, 0.6152], ["O", 0.341, 0.7888, 0.803], ["O", 0.8103, 0.1478, 0.6349], ["O", 0.5117, 0.2456, 0.8128], ["O", 0.8864, 0.7086, 0.716], ["O", 0.9211, 0.6803, 0.6116], ["Ge", 0.636, 0.606, 0.8857], ["O", 0.0627, 0.0031, 0.6184], ["O", 0.7993, 0.8564, 0.6917], ["Si", 0.9832, 0.1765, 0.9496], ["O", 0.4789, 0.3367, 0.918], ["Si", 0.7357, 0.582, 0.7262], ["Si", 0.5765, 0.5487, 0.6717], ["Si", 0.491, 0.2444, 0.9435], ["O", 0.8032, 0.8985, 0.7467], ["O", 0.4143, 0.8901, 0.7494], ["O", 0.2254, 0.8747, 0.6172]]}, "structure_after_r2scan": {"lattice_angstrom": [[9.567, 5.524, 0.0], [-9.567, 5.524, 0.0], [0.0, 0.0, 48.411]], "sites_fractional": [["Ga", 0.006, 0.5061, 0.5796], ["Ga", 0.1713, 0.8373, 0.5804], ["Ga", 0.0039, 0.0013, 0.5807], ["Ga", 0.1684, 0.3378, 0.574], ["Ga", 0.3368, 0.6721, 0.5816], ["Ga", 0.3392, 0.1705, 0.576], ["Ga", 0.5001, 0.5014, 0.5776], ["Ga", 0.6639, 0.8296, 0.582], ["Ga", 0.5097, 0.0058, 0.5789], ["Ga", 0.6691, 0.3367, 0.5796], ["Ga", 0.8391, 0.6699, 0.5782], ["Ga", 0.8424, 0.1695, 0.5808], ["N", 0.1725, 0.673, 0.5668], ["N", 0.3406, 0.0036, 0.5659], ["N", 0.1695, 0.1704, 0.5659], ["N", 0.3341, 0.5057, 0.5656], ["N", 0.5033, 0.8355, 0.5664], ["N", 0.504, 0.3359, 0.5645], ["N", 0.6699, 0.6675, 0.5666], ["N", 0.8341, 0.9973, 0.5682], ["N", 0.6784, 0.1751, 0.5664], ["N", 0.8374, 0.5009, 0.5664], ["N", 0.0066, 0.8387, 0.5657], ["N", 0.0025, 0.3379, 0.5653], ["Ga", 0.1682, 0.6681, 0.5265], ["Ga", 0.3343, 0.9992, 0.5258], ["Ga", 0.1662, 0.1659, 0.5252], ["Ga", 0.3342, 0.5024, 0.5253], ["Ga", 0.5006, 0.8333, 0.5265], ["Ga", 0.5013, 0.3339, 0.525], ["Ga", 0.6678, 0.6678, 0.5262], ["Ga", 0.8327, 0.9988, 0.5271], ["Ga", 0.6687, 0.1682, 0.5263], ["Ga", 0.8338, 0.4997, 0.5261], ["Ga", 0.0015, 0.8343, 0.526], ["Ga", 0.9986, 0.3338, 0.5253], ["N", 0.0, 0.5, 0.5127], ["N", 0.1667, 0.8333, 0.5127], ["N", 0.0, 0.0, 0.5127], ["N", 0.1667, 0.3333, 0.5127], ["N", 0.3333, 0.6667, 0.5127], ["N", 0.3333, 0.1667, 0.5127], ["N", 0.5, 0.5, 0.5127], ["N", 0.6667, 0.8333, 0.5127], ["N", 0.5, 0.0, 0.5127], ["N", 0.6667, 0.3333, 0.5127], ["N", 0.8333, 0.6667, 0.5127], ["N", 0.8333, 0.1667, 0.5127], ["Ga", 0.0, 0.5, 0.4723], ["Ga", 0.1667, 0.8333, 0.4723], ["Ga", 0.0, 0.0, 0.4723], ["Ga", 0.1667, 0.3333, 0.4723], ["Ga", 0.3333, 0.6667, 0.4723], ["Ga", 0.3333, 0.1667, 0.4723], ["Ga", 0.5, 0.5, 0.4723], ["Ga", 0.6667, 0.8333, 0.4723], ["Ga", 0.5, 0.0, 0.4723], ["Ga", 0.6667, 0.3333, 0.4723], ["Ga", 0.8333, 0.6667, 0.4723], ["Ga", 0.8333, 0.1667, 0.4723], ["N", 0.1667, 0.6667, 0.459], ["N", 0.3333, 1.0, 0.459], ["N", 0.1667, 0.1667, 0.459], ["N", 0.3333, 0.5, 0.459], ["N", 0.5, 0.8333, 0.459], ["N", 0.5, 0.3333, 0.459], ["N", 0.6667, 0.6667, 0.459], ["N", 0.8333, 1.0, 0.459], ["N", 0.6667, 0.1667, 0.459], ["N", 0.8333, 0.5, 0.459], ["N", 0.0, 0.8333, 0.459], ["N", 1.0, 0.3333, 0.459], ["Ga", 0.1667, 0.6667, 0.4186], ["Ga", 0.3333, 1.0, 0.4186], ["Ga", 0.1667, 0.1667, 0.4186], ["Ga", 0.3333, 0.5, 0.4186], ["Ga", 0.5, 0.8333, 0.4186], ["Ga", 0.5, 0.3333, 0.4186], ["Ga", 0.6667, 0.6667, 0.4186], ["Ga", 0.8333, 1.0, 0.4186], ["Ga", 0.6667, 0.1667, 0.4186], ["Ga", 0.8333, 0.5, 0.4186], ["Ga", 0.0, 0.8333, 0.4186], ["Ga", 1.0, 0.3333, 0.4186], ["N", 0.0, 0.5, 0.4054], ["N", 0.1667, 0.8333, 0.4054], ["N", 0.0, 0.0, 0.4054], ["N", 0.1667, 0.3333, 0.4054], ["N", 0.3333, 0.6667, 0.4054], ["N", 0.3333, 0.1667, 0.4054], ["N", 0.5, 0.5, 0.4054], ["N", 0.6667, 0.8333, 0.4054], ["N", 0.5, 0.0, 0.4054], ["N", 0.6667, 0.3333, 0.4054], ["N", 0.8333, 0.6667, 0.4054], ["N", 0.8333, 0.1667, 0.4054], ["Ga", 0.0, 0.5, 0.365], ["Ga", 0.1667, 0.8333, 0.365], ["Ga", 0.0, 0.0, 0.365], ["Ga", 0.1667, 0.3333, 0.365], ["Ga", 0.3333, 0.6667, 0.365], ["Ga", 0.3333, 0.1667, 0.365], ["Ga", 0.5, 0.5, 0.365], ["Ga", 0.6667, 0.8333, 0.365], ["Ga", 0.5, 0.0, 0.365], ["Ga", 0.6667, 0.3333, 0.365], ["Ga", 0.8333, 0.6667, 0.365], ["Ga", 0.8333, 0.1667, 0.365], ["N", 0.1667, 0.6667, 0.3518], ["N", 0.3333, 1.0, 0.3518], ["N", 0.1667, 0.1667, 0.3518], ["N", 0.3333, 0.5, 0.3518], ["N", 0.5, 0.8333, 0.3518], ["N", 0.5, 0.3333, 0.3518], ["N", 0.6667, 0.6667, 0.3518], ["N", 0.8333, 1.0, 0.3518], ["N", 0.6667, 0.1667, 0.3518], ["N", 0.8333, 0.5, 0.3518], ["N", 0.0, 0.8333, 0.3518], ["N", 1.0, 0.3333, 0.3518], ["H", 0.3333, 1.0, 0.3307], ["H", 0.1667, 0.1667, 0.3307], ["H", 0.3333, 0.5, 0.3307], ["H", 0.5, 0.8333, 0.3307], ["H", 0.6667, 0.6667, 0.3307], ["H", 0.6667, 0.1667, 0.3307], ["H", 0.8333, 0.5, 0.3307], ["H", 0.0, 0.8333, 0.3307], ["H", 1.0, 0.3333, 0.3307], ["Ga", 0.0003, 0.5018, 0.0015], ["Ga", 0.1663, 0.84, 0.0005], ["Ga", 0.9958, 0.9982, 0.9982], ["Ga", 0.1614, 0.3285, 0.0005], ["Ga", 0.3347, 0.6721, 0.9978], ["Ga", 0.329, 0.166, 0.0003], ["Ga", 0.4977, 0.4973, 0.005], ["Ga", 0.6621, 0.8319, 0.9986], ["Ga", 0.494, 0.9945, 0.0018], ["Ga", 0.6605, 0.3287, 0.9981], ["Ga", 0.821, 0.6534, 0.9983], ["Ga", 0.8285, 0.1647, 0.0004], ["N", 0.1695, 0.673, 0.0129], ["N", 0.3328, 0.0044, 0.0148], ["N", 0.1619, 0.1639, 0.0133], ["N", 0.3289, 0.4973, 0.0124], ["N", 0.499, 0.8278, 0.0142], ["N", 0.4998, 0.3333, 0.0142], ["N", 0.6636, 0.6662, 0.0131], ["N", 0.8284, 0.9961, 0.0128], ["N", 0.6623, 0.1634, 0.0129], ["N", 0.8291, 0.493, 0.013], ["N", 0.9878, 0.8261, 0.0116], ["N", 0.9984, 0.3328, 0.0138], ["Ga", 0.1681, 0.6684, 0.0533], ["Ga", 0.3335, 0.0009, 0.0542], ["Ga", 0.1659, 0.166, 0.0534], ["Ga", 0.3317, 0.4999, 0.0536], ["Ga", 0.5001, 0.8321, 0.0537], ["Ga", 0.5005, 0.3323, 0.0541], ["Ga", 0.6678, 0.6684, 0.0537], ["Ga", 0.8325, 0.9992, 0.053], ["Ga", 0.6662, 0.1664, 0.0533], ["Ga", 0.8323, 0.4988, 0.0532], ["Ga", 0.9976, 0.8324, 0.0526], ["Ga", 0.9995, 0.333, 0.0538], ["N", 0.0, 0.5, 0.0669], ["N", 0.1667, 0.8333, 0.0669], ["N", 0.0, 0.0, 0.0669], ["N", 0.1667, 0.3333, 0.0669], ["N", 0.3333, 0.6667, 0.0669], ["N", 0.3333, 0.1667, 0.0669], ["N", 0.5, 0.5, 0.0669], ["N", 0.6667, 0.8333, 0.0669], ["N", 0.5, 0.0, 0.0669], ["N", 0.6667, 0.3333, 0.0669], ["N", 0.8333, 0.6667, 0.0669], ["N", 0.8333, 0.1667, 0.0669], ["Ga", 0.0, 0.5, 0.1073], ["Ga", 0.1667, 0.8333, 0.1073], ["Ga", 0.0, 0.0, 0.1073], ["Ga", 0.1667, 0.3333, 0.1073], ["Ga", 0.3333, 0.6667, 0.1073], ["Ga", 0.3333, 0.1667, 0.1073], ["Ga", 0.5, 0.5, 0.1073], ["Ga", 0.6667, 0.8333, 0.1073], ["Ga", 0.5, 0.0, 0.1073], ["Ga", 0.6667, 0.3333, 0.1073], ["Ga", 0.8333, 0.6667, 0.1073], ["Ga", 0.8333, 0.1667, 0.1073], ["N", 0.1667, 0.6667, 0.1205], ["N", 0.3333, 1.0, 0.1205], ["N", 0.1667, 0.1667, 0.1205], ["N", 0.3333, 0.5, 0.1205], ["N", 0.5, 0.8333, 0.1205], ["N", 0.5, 0.3333, 0.1205], ["N", 0.6667, 0.6667, 0.1205], ["N", 0.8333, 1.0, 0.1205], ["N", 0.6667, 0.1667, 0.1205], ["N", 0.8333, 0.5, 0.1205], ["N", 0.0, 0.8333, 0.1205], ["N", 1.0, 0.3333, 0.1205], ["Ga", 0.1667, 0.6667, 0.1609], ["Ga", 0.3333, 1.0, 0.1609], ["Ga", 0.1667, 0.1667, 0.1609], ["Ga", 0.3333, 0.5, 0.1609], ["Ga", 0.5, 0.8333, 0.1609], ["Ga", 0.5, 0.3333, 0.1609], ["Ga", 0.6667, 0.6667, 0.1609], ["Ga", 0.8333, 1.0, 0.1609], ["Ga", 0.6667, 0.1667, 0.1609], ["Ga", 0.8333, 0.5, 0.1609], ["Ga", 0.0, 0.8333, 0.1609], ["Ga", 1.0, 0.3333, 0.1609], ["N", 0.0, 0.5, 0.1742], ["N", 0.1667, 0.8333, 0.1742], ["N", 0.0, 0.0, 0.1742], ["N", 0.1667, 0.3333, 0.1742], ["N", 0.3333, 0.6667, 0.1742], ["N", 0.3333, 0.1667, 0.1742], ["N", 0.5, 0.5, 0.1742], ["N", 0.6667, 0.8333, 0.1742], ["N", 0.5, 0.0, 0.1742], ["N", 0.6667, 0.3333, 0.1742], ["N", 0.8333, 0.6667, 0.1742], ["N", 0.8333, 0.1667, 0.1742], ["Ga", 0.0, 0.5, 0.2146], ["Ga", 0.1667, 0.8333, 0.2146], ["Ga", 0.0, 0.0, 0.2146], ["Ga", 0.1667, 0.3333, 0.2146], ["Ga", 0.3333, 0.6667, 0.2146], ["Ga", 0.3333, 0.1667, 0.2146], ["Ga", 0.5, 0.5, 0.2146], ["Ga", 0.6667, 0.8333, 0.2146], ["Ga", 0.5, 0.0, 0.2146], ["Ga", 0.6667, 0.3333, 0.2146], ["Ga", 0.8333, 0.6667, 0.2146], ["Ga", 0.8333, 0.1667, 0.2146], ["N", 0.1667, 0.6667, 0.2278], ["N", 0.3333, 1.0, 0.2278], ["N", 0.1667, 0.1667, 0.2278], ["N", 0.3333, 0.5, 0.2278], ["N", 0.5, 0.8333, 0.2278], ["N", 0.5, 0.3333, 0.2278], ["N", 0.6667, 0.6667, 0.2278], ["N", 0.8333, 1.0, 0.2278], ["N", 0.6667, 0.1667, 0.2278], ["N", 0.8333, 0.5, 0.2278], ["N", 0.0, 0.8333, 0.2278], ["N", 1.0, 0.3333, 0.2278], ["H", 0.3333, 1.0, 0.2489], ["H", 0.1667, 0.1667, 0.2489], ["H", 0.3333, 0.5, 0.2489], ["H", 0.5, 0.8333, 0.2489], ["H", 0.6667, 0.6667, 0.2489], ["H", 0.6667, 0.1667, 0.2489], ["H", 0.8333, 0.5, 0.2489], ["H", 0.0, 0.8333, 0.2489], ["H", 1.0, 0.3333, 0.2489], ["O", 0.7885, 0.1173, 0.8684], ["O", 0.9855, 0.112, 0.6652], ["O", 0.2471, 0.2062, 0.8758], ["O", 0.6589, 0.5878, 0.7583], ["O", 0.5192, 0.8695, 0.6565], ["Ge", 0.5289, 0.1442, 0.8422], ["O", 0.6091, 0.2708, 0.9622], ["O", 0.4621, 0.3613, 0.6637], ["O", 0.4634, 0.1553, 0.8734], ["Ge", 0.1915, 0.0122, 0.6302], ["O", 0.2293, 0.0546, 0.6652], ["O", 0.6445, 0.799, 0.961], ["O", 0.3615, 0.6762, 0.6187], ["Si", 0.8964, 0.8139, 0.6956], ["O", 0.0578, 0.5134, 0.6155], ["O", 0.3154, 0.673, 0.7129], ["Ge", 0.9821, 0.4897, 0.8986], ["O", 0.7603, 0.8919, 0.9066], ["O", 0.3343, 0.8997, 0.6928], ["O", 0.8057, 0.3433, 0.7781], ["O", 0.1187, 0.3252, 0.9598], ["O", 0.2826, 0.767, 0.8607], ["O", 0.7393, 0.5837, 0.9026], ["Ge", 0.809, 0.5681, 0.9339], ["O", 0.4605, 0.7161, 0.8369], ["Ge", 0.1163, 0.6633, 0.8013], ["O", 0.4099, 0.1792, 0.7097], ["Ge", 0.4042, 0.9244, 0.9349], ["O", 0.1274, 0.4902, 0.9128], ["O", 0.8527, 0.0744, 0.7143], ["O", 0.9786, 0.245, 0.7698], ["O", 0.1181, 0.7386, 0.7193], ["O", 0.5787, 0.168, 0.7521], ["Si", 0.3866, 0.8098, 0.8347], ["O", 0.9465, 0.7373, 0.9376], ["O", 0.7047, 0.4203, 0.7325], ["O", 0.0021, 0.3446, 0.6623], ["O", 0.5738, 0.0365, 0.6139], ["O", 0.4303, 0.9033, 0.969], ["Ge", 0.1996, 0.8367, 0.7491], ["O", 0.6378, 0.7877, 0.619], ["O", 0.5232, 0.8998, 0.9157], ["O", 0.3494, 0.2261, 0.9647], ["O", 0.682, 0.7725, 0.8014], ["O", 0.9687, 0.176, 0.9161], ["Si", 0.7316, 0.3082, 0.7477], ["O", 0.4517, 0.4572, 0.6135], ["Ge", 0.1218, 0.0298, 0.8795], ["Ge", 0.4699, 0.3444, 0.7979], ["Ge", 0.0297, 0.5048, 0.6501], ["O", 0.4883, 0.4969, 0.8095], ["O", 0.4733, 0.6898, 0.7567], ["Ge", 0.1178, 0.7528, 0.8604], ["O", 0.6888, 0.5972, 0.6565], ["O", 0.9557, 0.7908, 0.6673], ["Si", 0.0068, 0.1027, 0.6971], ["O", 0.2341, 0.8093, 0.9226], ["Ge", 0.6399, 0.729, 0.7673], ["O", 0.0228, 0.5242, 0.964], ["Ge", 0.151, 0.5002, 0.9486], ["Ge", 0.5796, 0.6657, 0.8284], ["Si", 0.4981, 0.7346, 0.6379], ["Ge", 0.8538, 0.6398, 0.6467], ["Si", 0.4303, 0.7742, 0.7351], ["O", 0.9693, 0.0219, 0.8681], ["O", 0.2528, 0.0144, 0.7542], ["Ge", 0.9545, 0.2381, 0.7347], ["O", 0.6837, 0.6917, 0.8563], ["Si", 0.8412, 0.2589, 0.8508], ["O", 0.9978, 0.0479, 0.9619], ["Ge", 0.607, 0.8104, 0.9271], ["Si", 0.5893, 0.0304, 0.6463], ["Si", 0.9407, 0.3388, 0.7914], ["Si", 0.227, 0.7339, 0.6963], ["Ge", 0.3743, 0.0646, 0.6817], ["O", 0.4222, 0.2988, 0.7641], ["O", 0.8409, 0.1692, 0.9627], ["O", 0.179, 0.9269, 0.9676], ["O", 0.5704, 0.5338, 0.7058], ["O", 0.934, 0.1946, 0.6147], ["O", 0.8431, 0.4363, 0.9213], ["O", 0.9146, 0.2647, 0.8209], ["O", 0.6432, 0.3509, 0.6172], ["O", 0.0251, 0.6592, 0.8306], ["O", 0.1227, 0.9939, 0.914], ["O", 0.4725, 0.6188, 0.6626], ["Ge", 0.8661, 0.0515, 0.8913], ["O", 0.843, 0.2991, 0.7267], ["O", 0.3156, 0.6152, 0.9609], ["O", 0.094, 0.247, 0.7155], ["O", 0.4948, 0.4392, 0.8688], ["O", 0.8794, 0.5083, 0.6599], ["O", 0.5186, 0.647, 0.9095], ["O", 0.4231, 0.0869, 0.9278], ["O", 0.5716, 0.8916, 0.7191], ["O", 0.0175, 0.6566, 0.8877], ["O", 0.5206, 0.1163, 0.6615], ["O", 0.0739, 0.495, 0.7911], ["Si", 0.7234, 0.9097, 0.718], ["O", 0.7041, 0.267, 0.8409], ["Ge", 0.1181, 0.8636, 0.9351], ["O", 0.4952, 0.9785, 0.8329], ["Si", 0.9155, 0.1917, 0.6473], ["O", 0.0174, 0.9691, 0.7072], ["O", 0.1499, 0.9227, 0.8568], ["O", 0.9485, 0.3943, 0.868], ["O", 0.7288, 0.5559, 0.9655], ["O", 0.1607, 0.6428, 0.6695], ["Ge", 0.4882, 0.3375, 0.6286], ["Ge", 0.4155, 0.1545, 0.7448], ["Ge", 0.4201, 0.2792, 0.8863], ["O", 0.0773, 0.7435, 0.7746], ["O", 0.3467, 0.1706, 0.6158], ["O", 0.2956, 0.7638, 0.8063], ["O", 0.7527, 0.114, 0.6557], ["O", 0.4579, 0.2061, 0.8153], ["O", 0.8431, 0.685, 0.7171], ["O", 0.8976, 0.6873, 0.6136], ["Ge", 0.6068, 0.594, 0.8874], ["O", 0.0497, 0.0177, 0.6175], ["O", 0.7587, 0.8363, 0.6931], ["Si", 0.9747, 0.1692, 0.9498], ["O", 0.4844, 0.3343, 0.9193], ["Si", 0.6932, 0.5572, 0.7271], ["Si", 0.5423, 0.5282, 0.6722], ["Si", 0.4689, 0.2294, 0.9453], ["O", 0.7607, 0.8732, 0.7482], ["O", 0.3653, 0.8528, 0.7525], ["O", 0.2081, 0.8747, 0.6179]]}, "definitions": "The barrier for holes is the channel's valence edge less the insulator's, and that for electrons is the insulator's conduction edge less the channel's. By our own rule, the glass's valence edge passes over one filled level for every 20 anions, which in oxides usually puts it 0.2 to 0.7 eV under the highest, and with nitrogen can put it further. Its conduction edge passes over up to as many empty levels that are spread over fewer than ten atoms.", "run_times": ["r²SCAN and HSE06 on the channel's crystal (4 atoms): 11 s on 16 vCPUs (Intel Xeon).", "melt, quench and vibrations of the glass with PET-MAD, 6 runs (114 atoms): 2,387 to 2,602 s each on 4 vCPUs (AMD EPYC).", "r²SCAN relaxation of the glass in the DFT code, 6 runs (114 atoms): 89 to 183 s each on 16 vCPUs (AMD EPYC).", "levels of the glass in the DFT code, once with HSE06 and twice with dielectric-dependent PBE0, 6 runs (114 atoms): 333 to 648 s each on 16 vCPUs (AMD EPYC, Intel Xeon).", "melt and quench of the insulator on the channel with PET-MAD, 10 runs (297 atoms): 989 to 3,298 s each on 16 vCPUs (AMD EPYC, Intel Xeon).", "r²SCAN relaxation of the stack in the DFT code, 10 runs (387 atoms): 531 to 1,775 s each on 16 vCPUs (AMD EPYC, Intel Xeon)."]}